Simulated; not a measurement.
{"formula": "C8H9IO2", "space_group": "Cmc2_1", "property": "relaxed structure and formation energy", "method": {"name": "r²SCAN+rVV10", "program": "dft", "known_error": "On molecular and organic crystals with hydrogen in our tests, none with a Hubbard U, it put 14 formation energies 0.1 eV per atom below their measured enthalpies, and made volumes 5% too small, on average. Its competing phases and elements may have used any of our builds. Put on one zero, their energies agreed within 0.13 meV per atom in nine of ten, but about one magnetic run in fifty ended in another state."}, "notes": ["The values with spin–orbit coupling rest on a further run, with no atom moved. All the others leave it out.", "The hull is built from a list of measured and predicted phases of these elements, in the same method. Most of those were relaxed by a learned potential and then loosely by DFT, which in a few left the potential's cell as it was.", "The formation energy leaves out zero-point energy, which matters with so much hydrogen.", "The cohesive energy is relative to free atoms, and not to free molecules.", "An organic compound can lie far above the hull and still keep, since its bonds change only over high barriers.", "The groups are judged by their atoms' distances, and leave out bonds to metals.", "A label such as C1 counts that element's sites, in the structure's order.", "The formation energy is relative to graphite, H₂ molecules, O₂ molecules and solid I₂.", "Our list of phases has no other structure of this formula, so none was compared.", "In a crystal of molecules, the gap in r²SCAN+rVV10 was typically 35 to 45% narrower than by G₀W₀ in our tests."], "structure": {"cell": {"a": 12.228, "b": 8.505, "c": 8.248}, "sites": [["C", "4a", 0, 0.0546, 0], ["C", "4a", 0, 0.2913, 0.2306], ["C", "8b", 0.0991, 0.1129, 0.0556], ["C", "8b", 0.0996, 0.2327, 0.1718], ["C", "8b", 0.2069, 0.2611, 0.669], ["H", "4a", 0, 0.0381, 0.4098], ["H", "8b", 0.1429, 0.1951, 0.7302], ["H", "8b", 0.1752, 0.0666, 0.0087], ["H", "8b", 0.2021, 0.2421, 0.5383], ["H", "8b", 0.1975, 0.3862, 0.6957], ["O", "8b", 0.1919, 0.2972, 0.2322], ["I", "4a", 0, 0.4639, 0.4115]], "relaxed_in": "r²SCAN+rVV10", "before_relaxation": {"source": "a measured one from the Crystallography Open Database", "space_group": "Cmc2_1", "cell": {"a": 12.577, "b": 8.679, "c": 8.434}, "sites": [["C", "4a", 0, 0.0564, 0], ["C", "4a", 0, 0.2859, 0.2243], ["C", "8b", 0.0954, 0.113, 0.0548], ["C", "8b", 0.0962, 0.2287, 0.1683], ["C", "8b", 0.2137, 0.266, 0.6723], ["H", "4a", 0, 0.0216, 0.4245], ["H", "8b", 0.1566, 0.2132, 0.7248], ["H", "8b", 0.1591, 0.0739, 0.0158], ["H", "8b", 0.2087, 0.2495, 0.56], ["H", "8b", 0.2091, 0.3744, 0.6944], ["O", "8b", 0.1863, 0.2922, 0.229], ["I", "4a", 0, 0.4567, 0.3991]]}}, "values": {"formation_energy_eV_per_atom": -0.167, "energy_above_hull_meV_per_atom": 241, "cohesive_energy_eV_per_atom": 4.66, "band_gap_eV": 3.73, "gap_is_direct": false, "least_direct_gap_eV": 3.9, "density_g_per_cm3": 2.04, "volume_Å3_per_atom": 10.72, "magnetic_order": "none", "formation_energy_with_spin_orbit_eV_per_atom": -0.166, "band_gap_with_spin_orbit_eV": 3.69, "least_direct_gap_with_spin_orbit_eV": 3.84, "covalent_groups_of_non_metals_per_formula_unit": {"C8H9IO2": 1}, "dimensions_of_bonding": 0, "is_polar": true, "nearest_neighbours_Å": {"C–H": 1.08, "C–O": 1.35, "C–C": 1.39, "C–I": 2.09}, "neighbours": {"C1 and C3": "1 H at 1.08 Å and 2 C at 1.39 to 1.40 Å (C–C–C 119 to 122°)", "C2": "2 C at 1.40 Å (121° apart) and 1 I at 2.09 Å", "C4": "1 O at 1.35 Å and 2 C at 1.40 Å", "C5": "3 H at 1.09 Å and 1 O at 1.43 Å", "H1, H2, H3, H4 and H5": "1 C at 1.08 to 1.09 Å", "O": "2 C at 1.35 and 1.43 Å (117° apart)", "I": "1 C at 2.09 Å"}, "lowest_mixture_of_other_formulas": [{"formula": "(H3O)I·2H2O", "space_group": "Cc", "share_of_atoms": 0.367, "formation_energy_eV_per_atom": -0.923, "structure_is_by_analogy": true}, {"formula": "C", "share_of_atoms": 0.346}, {"formula": "CH4", "space_group": "I-43m", "share_of_atoms": 0.271, "formation_energy_eV_per_atom": -0.258, "structure_is_from": "the Materials Project"}, {"formula": "I2", "share_of_atoms": 0.017}], "energy_above_that_mixture_meV_per_atom": 241}, "measured": ["Measured at an unlisted temperature: a = 12.577 Å, b = 8.679 Å and c = 8.434 Å (Xue and Qin, Acta Crystallographica E, 2009; COD 2222874). The relaxed volume is 6.8% smaller. In the measured cell, the relaxed fractional coordinates put every atom but H within 0.11 Å of its measured place, and every H within 0.24 Å. A measured place of H is often rough, above all where it was found with X-rays, which hardly see H and put it too near the atom that it is bonded to.", "Measured: volume 11.51 Å³/atom (296 K, diffraction)."], "notes_on_the_results": {"notes": ["DFT reaches this structure both by itself and after a learned potential has taken the relaxation's first steps. No distortion of lower symmetry was looked for, except any that an order of spins or orbitals brings, so the crystal may be unstable against one.", "Its volume ends 7% smaller than in the measured structure from which it began. The calculation leaves out thermal and zero-point expansion.", "The strongest bonds, judged by their lengths, form separate C₈H₉O₂I groups, and the shortest contact between those is H–O at 2.57 Å. Between atoms other than H it is C–I at 3.36 Å.", "No moments survive from a start with parallel spins.", "The band gap is indirect, from the zone-boundary point k = (1, 0, 0) to Γ. The least direct gap lies at the zone-boundary point k = (1, 0, 0). Here k is in the reciprocal axes of the conventional cell."]}, "run_times": {"relaxation_and_ground_state": ["The learned potential PET-MAD, first guess at the structure, which DFT may not use (40 atoms): 20 s on 4 vCPUs (Intel Xeon).", "r²SCAN+rVV10 single point, 2 runs (40 atoms, 3×3×3 k-mesh, spin-polarised): 13 to 14 s each on 16 vCPUs (Intel Xeon).", "r²SCAN+rVV10 single point (40 atoms, 16 k-points): 18 s on 4 vCPUs (Intel Xeon).", "r²SCAN+rVV10 relaxation, 4 runs (40 atoms): from 10 s (90 k-points, 2 steps) to 29 s (3×3×3 k-mesh, 12 steps) on 16 vCPUs, summing to 85 s.", "r²SCAN+rVV10 single point with band energies, 2 runs (40 atoms, 3×3×3 k-mesh): 10 s (bands at 8 k-points) and 12 s (bands at 33 k-points) on 16 vCPUs (Intel Xeon).", "r²SCAN+rVV10+SOC single point with band energies (40 atoms, 16 k-points, bands at 10 k-points): 27 s on 16 vCPUs (Intel Xeon).", "Together these used 45 vCPU-minutes."]}}